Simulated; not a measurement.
{"formula": "RuIrGaGe", "space_group": "F-43m", "property": "Mössbauer parameters", "of": {"nucleus": "99Ru"}, "method": {"name": "r²SCAN", "program": "dft", "known_error": "In our tests its isomer shifts missed 11 measured ones by 0.06 mm/s on average, of a range of 1.9."}, "notes": ["The parameters are for atoms at rest. Velocities are for the γ ray of 89.4 keV.", "The isomer shift is against Ru metal, from the density at the nucleus by a straight line that is fitted to the measured shifts of 11 sites. Four of those are complex ions, which we calculated in salts of our own choice.", "The values leave out spin–orbit coupling."], "values": {"sites": {"Ru": {"isomer_shift_mm_per_s": -0.7, "quadrupole_coupling_mm_per_s": 0}}}, "structure": {"cell": {"a": 6.039}, "sites": [["Ru", "4a", 0, 0, 0], ["Ir", "4b", 0.5, 0.5, 0.5], ["Ga", "4c", 0.25, 0.25, 0.25], ["Ge", "4d", 0.75, 0.75, 0.75]], "relaxed_in": "r²SCAN", "starting_structure": "a calculated one from the Alexandria database"}, "ground_state": {"method": "r²SCAN", "program": "dft", "energy_above_hull_meV_per_atom": 82, "magnetic_order": "none"}, "notes_on_the_results": {"notes": ["By Löwdin's projections, Ru's d orbitals hold 7.57 electrons. These counts move charge from anions to cations, so they compare only between sites with like neighbours, and to about 0.03 electron."]}, "run_times": {"this_property": ["r²SCAN single point with electric field gradients, 2 runs (4 atoms): 21 s (19×19×19 k-mesh) and 44 s (26×26×26 k-mesh) on 4 vCPUs (Intel Xeon).", "r²SCAN single point (4 atoms, 16×16×16 k-mesh): 16 s on 4 vCPUs (AMD EPYC).", "Together these used 5.4 vCPU-minutes."]}}